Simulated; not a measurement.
{"material": "amorphous Ga₀.₆Ti₀.₄O₁.₇ on GaN", "family": "amorphous insulators on GaN and silicon carbide", "design": {"channel": "GaN", "host": "Ga", "guest": "Ti", "share": 0.4, "nitrogen": 0}, "what": "one periodic stack of amorphous Ga₀.₆Ti₀.₄O₁.₇ and GaN(0001), with two interfaces", "formula": "Ga146Ti17H18N120O82", "method": "Quenched from the melt with the learned potential PET-MAD, and partly relaxed in r²SCAN with the channel's inner planes held. The barriers use this stack's line-up, HSE06 edges for the channel, and dielectric-dependent PBE0 edges for the vibrating glass. The channel is two mirrored halves, whose backs are capped with hydrogen and face each other across a gap.", "check_against_measurements": {"summary": "Barriers for holes were compared with 18 photoemission values from three groups, mostly of simple oxides on GaN. A change of insulator within one group's values was 0.63 eV off, against 1.03 eV for predicting no change, but among the metal oxides alone it was hardly better than predicting no change. Barriers for electrons failed the same check (1.6 eV off, no better than no change), and oxynitrides, the interface's own dipole and the other properties are unchecked.", "properties": {"barrier for holes": {"bar": "missed, with an error in a change of 0.63 eV, where 0.5 was allowed and predicting no change gives 1.03", "least_change_taken_as_resolved": "0.65 eV"}}, "failed": {"barrier for electrons": "an error in a change of 1.63 eV, against a bar of 0.50 and 1.60 for predicting no change"}}, "known_limit": "Against 12 measured cases on GaN and SiC, ten of this method's conduction edges were within about 0.8 eV, as often high as low. MgO's was about 3 eV too low, and that of an oxide of Al and Ti 1.5 eV too high. So a change in the barrier for electrons between insulators was no better than predicting none.", "caveats": ["By our own rule, a cell is partly crystallised if its cations' strongest Bragg peak is over half a perfect crystal's. Glassy ones have 0.15 to 0.4 of it, and some lie between.", "The hybrid's gaps of these glasses can miss those of real films by about 2 eV either way. Silica's is 9.9 eV against a measured 8.9 (Afanas'ev and Stesmans, 2000), and MgO's barriers on GaN are 2.3 eV for holes and 0.1 for electrons, against a measured 1.2 and 2.8 (Supardan and colleagues, 2019)."], "against_photoemission": "This very pair wasn't compared. In the check's Ga₂O₃ on GaN, the insulator's conduction edge over the channel's valence edge is 0.38 eV below one group's measured value, and the barrier for holes is within 0.1 eV of one group's measured value. This design may miss by another amount.", "quench_ps": 14.1, "partly_crystallised": false, "strongest_bragg_peak_of_the_cations": 0.312, "barriers_ev": {"electrons": 1.279, "holes": 1.133}, "r2scan_gap_at_one_k_point_ev": 1.992, "largest_force_left_ev_angstrom": 0.077, "structure_from_learned_potential": {"lattice_angstrom": [[9.567, 5.524, 0.0], [-9.567, 5.524, 0.0], [0.0, 0.0, 45.665]], "sites_fractional": [["Ga", 0.9973, 0.4996, 0.6149], ["Ga", 0.1674, 0.8326, 0.6146], ["Ga", 0.0059, 0.0035, 0.6153], ["Ga", 0.1657, 0.3298, 0.6125], ["Ga", 0.3339, 0.6616, 0.6156], ["Ga", 0.3329, 0.1636, 0.6125], ["Ga", 0.499, 0.4932, 0.6136], ["Ga", 0.6663, 0.831, 0.6133], ["Ga", 0.4986, 0.9929, 0.6158], ["Ga", 0.6674, 0.3307, 0.6171], ["Ga", 0.8336, 0.6661, 0.6153], ["Ga", 0.8355, 0.1667, 0.6131], ["N", 0.1669, 0.6646, 0.6015], ["N", 0.3349, 0.9961, 0.6003], ["N", 0.1678, 0.163, 0.5986], ["N", 0.3339, 0.4971, 0.6004], ["N", 0.499, 0.8279, 0.6], ["N", 0.5022, 0.3277, 0.6002], ["N", 0.6664, 0.6632, 0.6007], ["N", 0.8371, 0.9998, 0.6009], ["N", 0.6637, 0.1634, 0.6013], ["N", 0.8297, 0.4984, 0.601], ["N", 0.0003, 0.8321, 0.6009], ["N", 0.9985, 0.3358, 0.5998], ["Ga", 0.1667, 0.6663, 0.5582], ["Ga", 0.3338, 0.9991, 0.5577], ["Ga", 0.1664, 0.1655, 0.5568], ["Ga", 0.3336, 0.5001, 0.5576], ["Ga", 0.4995, 0.8327, 0.5577], ["Ga", 0.5009, 0.3323, 0.5576], ["Ga", 0.667, 0.6661, 0.5578], ["Ga", 0.8345, 0.0002, 0.5578], ["Ga", 0.6654, 0.1665, 0.5583], ["Ga", 0.8323, 0.4995, 0.5581], ["Ga", 0.0001, 0.8332, 0.558], ["Ga", 0.9995, 0.3341, 0.5574], ["N", 0.0, 0.5, 0.5435], ["N", 0.1667, 0.8333, 0.5435], ["N", 0.0, 0.0, 0.5435], ["N", 0.1667, 0.3333, 0.5435], ["N", 0.3333, 0.6667, 0.5435], ["N", 0.3333, 0.1667, 0.5435], ["N", 0.5, 0.5, 0.5435], ["N", 0.6667, 0.8333, 0.5435], ["N", 0.5, 0.0, 0.5435], ["N", 0.6667, 0.3333, 0.5435], ["N", 0.8333, 0.6667, 0.5435], ["N", 0.8333, 0.1667, 0.5435], ["Ga", 0.0, 0.5, 0.5007], ["Ga", 0.1667, 0.8333, 0.5007], ["Ga", 0.0, 0.0, 0.5007], ["Ga", 0.1667, 0.3333, 0.5007], ["Ga", 0.3333, 0.6667, 0.5007], ["Ga", 0.3333, 0.1667, 0.5007], ["Ga", 0.5, 0.5, 0.5007], ["Ga", 0.6667, 0.8333, 0.5007], ["Ga", 0.5, 0.0, 0.5007], ["Ga", 0.6667, 0.3333, 0.5007], ["Ga", 0.8333, 0.6667, 0.5007], ["Ga", 0.8333, 0.1667, 0.5007], ["N", 0.1667, 0.6667, 0.4867], ["N", 0.3333, 1.0, 0.4867], ["N", 0.1667, 0.1667, 0.4867], ["N", 0.3333, 0.5, 0.4867], ["N", 0.5, 0.8333, 0.4867], ["N", 0.5, 0.3333, 0.4867], ["N", 0.6667, 0.6667, 0.4867], ["N", 0.8333, 1.0, 0.4867], ["N", 0.6667, 0.1667, 0.4867], ["N", 0.8333, 0.5, 0.4867], ["N", 0.0, 0.8333, 0.4867], ["N", 1.0, 0.3333, 0.4867], ["Ga", 0.1667, 0.6667, 0.4438], ["Ga", 0.3333, 1.0, 0.4438], ["Ga", 0.1667, 0.1667, 0.4438], ["Ga", 0.3333, 0.5, 0.4438], ["Ga", 0.5, 0.8333, 0.4438], ["Ga", 0.5, 0.3333, 0.4438], ["Ga", 0.6667, 0.6667, 0.4438], ["Ga", 0.8333, 1.0, 0.4438], ["Ga", 0.6667, 0.1667, 0.4438], ["Ga", 0.8333, 0.5, 0.4438], ["Ga", 0.0, 0.8333, 0.4438], ["Ga", 1.0, 0.3333, 0.4438], ["N", 0.0, 0.5, 0.4298], ["N", 0.1667, 0.8333, 0.4298], ["N", 0.0, 0.0, 0.4298], ["N", 0.1667, 0.3333, 0.4298], ["N", 0.3333, 0.6667, 0.4298], ["N", 0.3333, 0.1667, 0.4298], ["N", 0.5, 0.5, 0.4298], ["N", 0.6667, 0.8333, 0.4298], ["N", 0.5, 0.0, 0.4298], ["N", 0.6667, 0.3333, 0.4298], ["N", 0.8333, 0.6667, 0.4298], ["N", 0.8333, 0.1667, 0.4298], ["Ga", 0.0, 0.5, 0.3869], ["Ga", 0.1667, 0.8333, 0.3869], ["Ga", 0.0, 0.0, 0.3869], ["Ga", 0.1667, 0.3333, 0.3869], ["Ga", 0.3333, 0.6667, 0.3869], ["Ga", 0.3333, 0.1667, 0.3869], ["Ga", 0.5, 0.5, 0.3869], ["Ga", 0.6667, 0.8333, 0.3869], ["Ga", 0.5, 0.0, 0.3869], ["Ga", 0.6667, 0.3333, 0.3869], ["Ga", 0.8333, 0.6667, 0.3869], ["Ga", 0.8333, 0.1667, 0.3869], ["N", 0.1667, 0.6667, 0.3729], ["N", 0.3333, 1.0, 0.3729], ["N", 0.1667, 0.1667, 0.3729], ["N", 0.3333, 0.5, 0.3729], ["N", 0.5, 0.8333, 0.3729], ["N", 0.5, 0.3333, 0.3729], ["N", 0.6667, 0.6667, 0.3729], ["N", 0.8333, 1.0, 0.3729], ["N", 0.6667, 0.1667, 0.3729], ["N", 0.8333, 0.5, 0.3729], ["N", 0.0, 0.8333, 0.3729], ["N", 1.0, 0.3333, 0.3729], ["H", 0.3333, 1.0, 0.3506], ["H", 0.1667, 0.1667, 0.3506], ["H", 0.3333, 0.5, 0.3506], ["H", 0.5, 0.8333, 0.3506], ["H", 0.6667, 0.6667, 0.3506], ["H", 0.6667, 0.1667, 0.3506], ["H", 0.8333, 0.5, 0.3506], ["H", 0.0, 0.8333, 0.3506], ["H", 1.0, 0.3333, 0.3506], ["Ga", 0.9936, 0.4951, 0.9981], ["Ga", 0.1624, 0.8311, 0.9991], ["Ga", 0.9985, 0.0015, 0.001], ["Ga", 0.1606, 0.3325, 0.0003], ["Ga", 0.3317, 0.6652, 0.0019], ["Ga", 0.3305, 0.1667, 0.003], ["Ga", 0.4931, 0.4998, 0.0016], ["Ga", 0.669, 0.836, 0.0004], ["Ga", 0.4997, 0.9986, 0.0033], ["Ga", 0.6641, 0.3349, 0.0022], ["Ga", 0.8284, 0.6643, 0.9965], ["Ga", 0.8314, 0.1654, 0.0003], ["N", 0.1617, 0.6638, 0.0125], ["N", 0.3299, 0.9978, 0.0146], ["N", 0.1653, 0.1677, 0.0146], ["N", 0.3286, 0.4988, 0.0156], ["N", 0.5004, 0.8321, 0.0149], ["N", 0.497, 0.3343, 0.0151], ["N", 0.6644, 0.6662, 0.0127], ["N", 0.8311, 0.9991, 0.0155], ["N", 0.6644, 0.1679, 0.0143], ["N", 0.8316, 0.5025, 0.0138], ["N", 0.9953, 0.83, 0.0125], ["N", 0.994, 0.3329, 0.0144], ["Ga", 0.1653, 0.6658, 0.0562], ["Ga", 0.3323, 0.9992, 0.0574], ["Ga", 0.166, 0.1671, 0.0572], ["Ga", 0.3326, 0.4994, 0.0575], ["Ga", 0.5006, 0.8327, 0.0575], ["Ga", 0.5, 0.3338, 0.0576], ["Ga", 0.6674, 0.6669, 0.0563], ["Ga", 0.833, 1.0, 0.0573], ["Ga", 0.6674, 0.1673, 0.0572], ["Ga", 0.8341, 0.5015, 0.0564], ["Ga", 0.9988, 0.8323, 0.056], ["Ga", 0.9992, 0.3337, 0.0567], ["N", 0.0, 0.5, 0.0709], ["N", 0.1667, 0.8333, 0.0709], ["N", 0.0, 0.0, 0.0709], ["N", 0.1667, 0.3333, 0.0709], ["N", 0.3333, 0.6667, 0.0709], ["N", 0.3333, 0.1667, 0.0709], ["N", 0.5, 0.5, 0.0709], ["N", 0.6667, 0.8333, 0.0709], ["N", 0.5, 0.0, 0.0709], ["N", 0.6667, 0.3333, 0.0709], ["N", 0.8333, 0.6667, 0.0709], ["N", 0.8333, 0.1667, 0.0709], ["Ga", 0.0, 0.5, 0.1137], ["Ga", 0.1667, 0.8333, 0.1137], ["Ga", 0.0, 0.0, 0.1137], ["Ga", 0.1667, 0.3333, 0.1137], ["Ga", 0.3333, 0.6667, 0.1137], ["Ga", 0.3333, 0.1667, 0.1137], ["Ga", 0.5, 0.5, 0.1137], ["Ga", 0.6667, 0.8333, 0.1137], ["Ga", 0.5, 0.0, 0.1137], ["Ga", 0.6667, 0.3333, 0.1137], ["Ga", 0.8333, 0.6667, 0.1137], ["Ga", 0.8333, 0.1667, 0.1137], ["N", 0.1667, 0.6667, 0.1278], ["N", 0.3333, 1.0, 0.1278], ["N", 0.1667, 0.1667, 0.1278], ["N", 0.3333, 0.5, 0.1278], ["N", 0.5, 0.8333, 0.1278], ["N", 0.5, 0.3333, 0.1278], ["N", 0.6667, 0.6667, 0.1278], ["N", 0.8333, 1.0, 0.1278], ["N", 0.6667, 0.1667, 0.1278], ["N", 0.8333, 0.5, 0.1278], ["N", 0.0, 0.8333, 0.1278], ["N", 1.0, 0.3333, 0.1278], ["Ga", 0.1667, 0.6667, 0.1706], ["Ga", 0.3333, 1.0, 0.1706], ["Ga", 0.1667, 0.1667, 0.1706], ["Ga", 0.3333, 0.5, 0.1706], ["Ga", 0.5, 0.8333, 0.1706], ["Ga", 0.5, 0.3333, 0.1706], ["Ga", 0.6667, 0.6667, 0.1706], ["Ga", 0.8333, 1.0, 0.1706], ["Ga", 0.6667, 0.1667, 0.1706], ["Ga", 0.8333, 0.5, 0.1706], ["Ga", 0.0, 0.8333, 0.1706], ["Ga", 1.0, 0.3333, 0.1706], ["N", 0.0, 0.5, 0.1846], ["N", 0.1667, 0.8333, 0.1846], ["N", 0.0, 0.0, 0.1846], ["N", 0.1667, 0.3333, 0.1846], ["N", 0.3333, 0.6667, 0.1846], ["N", 0.3333, 0.1667, 0.1846], ["N", 0.5, 0.5, 0.1846], ["N", 0.6667, 0.8333, 0.1846], ["N", 0.5, 0.0, 0.1846], ["N", 0.6667, 0.3333, 0.1846], ["N", 0.8333, 0.6667, 0.1846], ["N", 0.8333, 0.1667, 0.1846], ["Ga", 0.0, 0.5, 0.2275], ["Ga", 0.1667, 0.8333, 0.2275], ["Ga", 0.0, 0.0, 0.2275], ["Ga", 0.1667, 0.3333, 0.2275], ["Ga", 0.3333, 0.6667, 0.2275], ["Ga", 0.3333, 0.1667, 0.2275], ["Ga", 0.5, 0.5, 0.2275], ["Ga", 0.6667, 0.8333, 0.2275], ["Ga", 0.5, 0.0, 0.2275], ["Ga", 0.6667, 0.3333, 0.2275], ["Ga", 0.8333, 0.6667, 0.2275], ["Ga", 0.8333, 0.1667, 0.2275], ["N", 0.1667, 0.6667, 0.2415], ["N", 0.3333, 1.0, 0.2415], ["N", 0.1667, 0.1667, 0.2415], ["N", 0.3333, 0.5, 0.2415], ["N", 0.5, 0.8333, 0.2415], ["N", 0.5, 0.3333, 0.2415], ["N", 0.6667, 0.6667, 0.2415], ["N", 0.8333, 1.0, 0.2415], ["N", 0.6667, 0.1667, 0.2415], ["N", 0.8333, 0.5, 0.2415], ["N", 0.0, 0.8333, 0.2415], ["N", 1.0, 0.3333, 0.2415], ["H", 0.3333, 1.0, 0.2639], ["H", 0.1667, 0.1667, 0.2639], ["H", 0.3333, 0.5, 0.2639], ["H", 0.5, 0.8333, 0.2639], ["H", 0.6667, 0.6667, 0.2639], ["H", 0.6667, 0.1667, 0.2639], ["H", 0.8333, 0.5, 0.2639], ["H", 0.0, 0.8333, 0.2639], ["H", 1.0, 0.3333, 0.2639], ["O", 0.4141, 0.0383, 0.9093], ["Ti", 0.3011, 0.9856, 0.7791], ["Ti", 0.6441, 0.1993, 0.8351], ["O", 0.5577, 0.0664, 0.8643], ["Ga", 0.0798, 0.4827, 0.7134], ["O", 0.769, 0.1897, 0.8061], ["O", 0.0202, 0.7241, 0.8151], ["O", 0.6122, 0.4645, 0.7599], ["O", 0.6761, 0.8321, 0.6537], ["O", 0.9602, 0.5029, 0.6549], ["O", 0.3986, 0.3514, 0.8065], ["O", 0.1196, 0.1644, 0.8777], ["O", 0.3629, 0.6683, 0.9617], ["Ga", 0.8796, 0.2629, 0.8924], ["Ga", 0.5869, 0.6046, 0.7409], ["Ti", 0.1982, 0.3492, 0.8737], ["Ga", 0.3077, 0.8028, 0.6766], ["O", 0.6139, 0.3227, 0.8582], ["Ti", 0.4246, 0.7677, 0.814], ["Ti", 0.9681, 0.8008, 0.7433], ["O", 0.7799, 0.9363, 0.7003], ["Ti", 0.344, 0.0036, 0.9456], ["O", 0.0641, 0.3819, 0.8859], ["O", 0.2412, 0.8771, 0.8664], ["O", 0.9767, 0.1437, 0.8073], ["O", 0.4528, 0.795, 0.7008], ["O", 0.2555, 0.6428, 0.7938], ["Ga", 0.4878, 0.3417, 0.9451], ["O", 0.2051, 0.0578, 0.8095], ["O", 0.324, 0.9891, 0.7011], ["Ga", 0.6405, 0.0995, 0.7742], ["Ga", 0.4608, 0.6473, 0.8846], ["Ga", 0.1264, 0.2807, 0.6861], ["O", 0.4809, 0.9479, 0.6552], ["O", 0.3206, 0.6484, 0.656], ["O", 0.8163, 0.1383, 0.9612], ["O", 0.1519, 0.3568, 0.9618], ["O", 0.4318, 0.6029, 0.7525], ["O", 0.7702, 0.7559, 0.745], ["Ga", 0.6197, 0.488, 0.8777], ["Ga", 0.9377, 0.9989, 0.8762], ["Ga", 0.6144, 0.9305, 0.6799], ["O", 0.9155, 0.6072, 0.7593], ["O", 0.1881, 0.8594, 0.9587], ["O", 0.4613, 0.0119, 0.755], ["Ga", 0.1761, 0.162, 0.7436], ["Ti", 0.1535, 0.8926, 0.8355], ["Ga", 0.8346, 0.8402, 0.6731], ["O", 0.6429, 0.1123, 0.7002], ["O", 0.8698, 0.1026, 0.9045], ["O", 0.6496, 0.353, 0.9615], ["O", 0.6833, 0.2681, 0.7502], ["O", 0.113, 0.2663, 0.6484], ["O", 0.6927, 0.5854, 0.8397], ["O", 0.9686, 0.2848, 0.7001], ["O", 0.7485, 0.2914, 0.9124], ["Ti", 0.9472, 0.6133, 0.6829], ["Ti", 0.8531, 0.0196, 0.9411], ["O", 0.9892, 0.0198, 0.9619], ["O", 0.431, 0.4789, 0.8619], ["Ga", 0.8157, 0.945, 0.7394], ["O", 0.8042, 0.1633, 0.6531], ["O", 0.8878, 0.4457, 0.7089], ["O", 0.5791, 0.9408, 0.8067], ["O", 0.5061, 0.2827, 0.7066], ["Ti", 0.8068, 0.4596, 0.9366], ["O", 0.5344, 0.1872, 0.8015], ["Ga", 0.2586, 0.5064, 0.7663], ["Ti", 0.9564, 0.3007, 0.823], ["Ti", 0.7899, 0.9837, 0.8103], ["Ga", 0.5063, 0.8296, 0.9449], ["O", 0.8364, 0.6784, 0.6571], ["O", 0.4895, 0.4513, 0.6526], ["O", 0.0076, 0.9723, 0.6565], ["O", 0.7498, 0.5438, 0.7062], ["O", 0.9874, 0.8765, 0.8537], ["O", 0.005, 0.9915, 0.7491], ["Ti", 0.4863, 0.1145, 0.7185], ["Ti", 0.5888, 0.4328, 0.6814], ["O", 0.1299, 0.6629, 0.6978], ["Ti", 0.7671, 0.4531, 0.7404], ["O", 0.5057, 0.6671, 0.8098], ["O", 0.4811, 0.9717, 0.9623], ["O", 0.1617, 0.3502, 0.8329], ["O", 0.2997, 0.1303, 0.6525], ["Ga", 0.4014, 0.6099, 0.6899], ["O", 0.802, 0.9805, 0.8494], ["O", 0.1461, 0.8538, 0.7607], ["O", 0.988, 0.8077, 0.7043], ["O", 0.4724, 0.8105, 0.9063], ["O", 0.4555, 0.4721, 0.9612], ["O", 0.4095, 0.7442, 0.8554], ["O", 0.8788, 0.8897, 0.9112], ["O", 0.316, 0.4977, 0.9057], ["Ga", 0.8594, 0.7385, 0.8271], ["O", 0.9516, 0.4886, 0.9581], ["O", 0.1913, 0.3024, 0.7686], ["O", 0.6156, 0.6383, 0.8997], ["O", 0.1726, 0.8396, 0.656], ["O", 0.2355, 0.4581, 0.704], ["O", 0.985, 0.4536, 0.8074], ["Ga", 0.3023, 0.4918, 0.9446], ["O", 0.7981, 0.5567, 0.9028], ["Ti", 0.1833, 0.0079, 0.6763], ["Ga", 0.4865, 0.3004, 0.7791], ["Ga", 0.5072, 0.5186, 0.8248], ["O", 0.8059, 0.6372, 0.9559], ["O", 0.1013, 0.508, 0.7529], ["Ga", 0.5687, 0.207, 0.893], ["Ti", 0.8011, 0.2665, 0.6815], ["O", 0.6794, 0.3418, 0.6594], ["O", 0.3396, 0.1603, 0.7562], ["O", 0.5119, 0.3334, 0.9067], ["O", 0.1708, 0.1549, 0.7035], ["O", 0.7534, 0.022, 0.7647], ["O", 0.8312, 0.275, 0.8543], ["Ga", 0.0689, 0.6155, 0.7849], ["Ga", 0.4091, 0.8929, 0.8772], ["O", 0.5413, 0.5734, 0.7011], ["Ga", 0.7864, 0.7078, 0.9194], ["Ga", 0.1817, 0.2223, 0.8072], ["O", 0.6746, 0.8531, 0.9584], ["O", 0.8176, 0.8411, 0.8021], ["O", 0.3581, 0.1669, 0.9615], ["O", 0.3056, 0.8897, 0.8104]]}, "structure_after_r2scan": {"lattice_angstrom": [[9.567, 5.524, 0.0], [-9.567, 5.524, 0.0], [0.0, 0.0, 45.665]], "sites_fractional": [["Ga", 0.0005, 0.5042, 0.6138], ["Ga", 0.1691, 0.8334, 0.615], ["Ga", 0.0075, 0.0048, 0.6154], ["Ga", 0.1668, 0.3309, 0.6125], ["Ga", 0.3366, 0.6625, 0.6155], ["Ga", 0.3342, 0.1644, 0.6124], ["Ga", 0.5018, 0.4949, 0.6136], ["Ga", 0.6674, 0.8339, 0.6132], ["Ga", 0.4995, 0.994, 0.6158], ["Ga", 0.6711, 0.3331, 0.6173], ["Ga", 0.8353, 0.6686, 0.6157], ["Ga", 0.8374, 0.1692, 0.6137], ["N", 0.1713, 0.6678, 0.601], ["N", 0.3359, 0.9968, 0.6004], ["N", 0.169, 0.1643, 0.5986], ["N", 0.336, 0.4975, 0.6005], ["N", 0.5004, 0.8297, 0.5999], ["N", 0.5044, 0.3286, 0.6004], ["N", 0.6682, 0.666, 0.6008], ["N", 0.839, 0.0024, 0.601], ["N", 0.6654, 0.1648, 0.6016], ["N", 0.8311, 0.5011, 0.6007], ["N", 0.0023, 0.8336, 0.6011], ["N", 0.9999, 0.3379, 0.5998], ["Ga", 0.1677, 0.6672, 0.5581], ["Ga", 0.3338, 0.9991, 0.5578], ["Ga", 0.1665, 0.1656, 0.5569], ["Ga", 0.3338, 0.5002, 0.5577], ["Ga", 0.4997, 0.833, 0.5577], ["Ga", 0.5012, 0.3324, 0.5577], ["Ga", 0.6674, 0.6666, 0.5579], ["Ga", 0.8348, 0.0007, 0.5579], ["Ga", 0.6656, 0.1666, 0.5585], ["Ga", 0.8322, 0.5, 0.5581], ["Ga", 0.0003, 0.8333, 0.5582], ["Ga", 0.9996, 0.3342, 0.5574], ["N", 0.0, 0.5, 0.5435], ["N", 0.1667, 0.8333, 0.5435], ["N", 0.0, 0.0, 0.5435], ["N", 0.1667, 0.3333, 0.5435], ["N", 0.3333, 0.6667, 0.5435], ["N", 0.3333, 0.1667, 0.5435], ["N", 0.5, 0.5, 0.5435], ["N", 0.6667, 0.8333, 0.5435], ["N", 0.5, 0.0, 0.5435], ["N", 0.6667, 0.3333, 0.5435], ["N", 0.8333, 0.6667, 0.5435], ["N", 0.8333, 0.1667, 0.5435], ["Ga", 0.0, 0.5, 0.5007], ["Ga", 0.1667, 0.8333, 0.5007], ["Ga", 0.0, 0.0, 0.5007], ["Ga", 0.1667, 0.3333, 0.5007], ["Ga", 0.3333, 0.6667, 0.5007], ["Ga", 0.3333, 0.1667, 0.5007], ["Ga", 0.5, 0.5, 0.5007], ["Ga", 0.6667, 0.8333, 0.5007], ["Ga", 0.5, 0.0, 0.5007], ["Ga", 0.6667, 0.3333, 0.5007], ["Ga", 0.8333, 0.6667, 0.5007], ["Ga", 0.8333, 0.1667, 0.5007], ["N", 0.1667, 0.6667, 0.4867], ["N", 0.3333, 1.0, 0.4867], ["N", 0.1667, 0.1667, 0.4867], ["N", 0.3333, 0.5, 0.4867], ["N", 0.5, 0.8333, 0.4867], ["N", 0.5, 0.3333, 0.4867], ["N", 0.6667, 0.6667, 0.4867], ["N", 0.8333, 1.0, 0.4867], ["N", 0.6667, 0.1667, 0.4867], ["N", 0.8333, 0.5, 0.4867], ["N", 0.0, 0.8333, 0.4867], ["N", 1.0, 0.3333, 0.4867], ["Ga", 0.1667, 0.6667, 0.4438], ["Ga", 0.3333, 1.0, 0.4438], ["Ga", 0.1667, 0.1667, 0.4438], ["Ga", 0.3333, 0.5, 0.4438], ["Ga", 0.5, 0.8333, 0.4438], ["Ga", 0.5, 0.3333, 0.4438], ["Ga", 0.6667, 0.6667, 0.4438], ["Ga", 0.8333, 1.0, 0.4438], ["Ga", 0.6667, 0.1667, 0.4438], ["Ga", 0.8333, 0.5, 0.4438], ["Ga", 0.0, 0.8333, 0.4438], ["Ga", 1.0, 0.3333, 0.4438], ["N", 0.0, 0.5, 0.4298], ["N", 0.1667, 0.8333, 0.4298], ["N", 0.0, 0.0, 0.4298], ["N", 0.1667, 0.3333, 0.4298], ["N", 0.3333, 0.6667, 0.4298], ["N", 0.3333, 0.1667, 0.4298], ["N", 0.5, 0.5, 0.4298], ["N", 0.6667, 0.8333, 0.4298], ["N", 0.5, 0.0, 0.4298], ["N", 0.6667, 0.3333, 0.4298], ["N", 0.8333, 0.6667, 0.4298], ["N", 0.8333, 0.1667, 0.4298], ["Ga", 0.0, 0.5, 0.3869], ["Ga", 0.1667, 0.8333, 0.3869], ["Ga", 0.0, 0.0, 0.3869], ["Ga", 0.1667, 0.3333, 0.3869], ["Ga", 0.3333, 0.6667, 0.3869], ["Ga", 0.3333, 0.1667, 0.3869], ["Ga", 0.5, 0.5, 0.3869], ["Ga", 0.6667, 0.8333, 0.3869], ["Ga", 0.5, 0.0, 0.3869], ["Ga", 0.6667, 0.3333, 0.3869], ["Ga", 0.8333, 0.6667, 0.3869], ["Ga", 0.8333, 0.1667, 0.3869], ["N", 0.1667, 0.6667, 0.3729], ["N", 0.3333, 1.0, 0.3729], ["N", 0.1667, 0.1667, 0.3729], ["N", 0.3333, 0.5, 0.3729], ["N", 0.5, 0.8333, 0.3729], ["N", 0.5, 0.3333, 0.3729], ["N", 0.6667, 0.6667, 0.3729], ["N", 0.8333, 1.0, 0.3729], ["N", 0.6667, 0.1667, 0.3729], ["N", 0.8333, 0.5, 0.3729], ["N", 0.0, 0.8333, 0.3729], ["N", 1.0, 0.3333, 0.3729], ["H", 0.3333, 1.0, 0.3506], ["H", 0.1667, 0.1667, 0.3506], ["H", 0.3333, 0.5, 0.3506], ["H", 0.5, 0.8333, 0.3506], ["H", 0.6667, 0.6667, 0.3506], ["H", 0.6667, 0.1667, 0.3506], ["H", 0.8333, 0.5, 0.3506], ["H", 0.0, 0.8333, 0.3506], ["H", 1.0, 0.3333, 0.3506], ["Ga", 0.9951, 0.4976, 0.9975], ["Ga", 0.1638, 0.8332, 0.9984], ["Ga", 0.0002, 0.0036, 0.0007], ["Ga", 0.162, 0.3346, 0.9993], ["Ga", 0.3334, 0.667, 0.0013], ["Ga", 0.3323, 0.1689, 0.0026], ["Ga", 0.4943, 0.5016, 0.001], ["Ga", 0.6711, 0.8379, 0.9998], ["Ga", 0.5008, 0.0003, 0.003], ["Ga", 0.6661, 0.3372, 0.0018], ["Ga", 0.8298, 0.6661, 0.9964], ["Ga", 0.832, 0.1667, 0.9999], ["N", 0.1637, 0.666, 0.0122], ["N", 0.3312, 0.9997, 0.0144], ["N", 0.1671, 0.1702, 0.0143], ["N", 0.33, 0.5005, 0.0151], ["N", 0.5021, 0.8338, 0.0146], ["N", 0.4988, 0.3366, 0.0148], ["N", 0.6655, 0.6677, 0.0126], ["N", 0.8328, 0.0009, 0.0153], ["N", 0.6655, 0.1697, 0.0142], ["N", 0.8334, 0.5043, 0.0137], ["N", 0.9971, 0.832, 0.0123], ["N", 0.9957, 0.3347, 0.0139], ["Ga", 0.1655, 0.6661, 0.056], ["Ga", 0.3323, 0.9993, 0.0572], ["Ga", 0.1663, 0.1676, 0.057], ["Ga", 0.3326, 0.4995, 0.0572], ["Ga", 0.5008, 0.8328, 0.0573], ["Ga", 0.5001, 0.3341, 0.0574], ["Ga", 0.6674, 0.6671, 0.0561], ["Ga", 0.8331, 0.0001, 0.0572], ["Ga", 0.6675, 0.1675, 0.0571], ["Ga", 0.8344, 0.5017, 0.0563], ["Ga", 0.9991, 0.8325, 0.0558], ["Ga", 0.9995, 0.334, 0.0564], ["N", 0.0, 0.5, 0.0709], ["N", 0.1667, 0.8333, 0.0709], ["N", 0.0, 0.0, 0.0709], ["N", 0.1667, 0.3333, 0.0709], ["N", 0.3333, 0.6667, 0.0709], ["N", 0.3333, 0.1667, 0.0709], ["N", 0.5, 0.5, 0.0709], ["N", 0.6667, 0.8333, 0.0709], ["N", 0.5, 0.0, 0.0709], ["N", 0.6667, 0.3333, 0.0709], ["N", 0.8333, 0.6667, 0.0709], ["N", 0.8333, 0.1667, 0.0709], ["Ga", 0.0, 0.5, 0.1137], ["Ga", 0.1667, 0.8333, 0.1137], ["Ga", 0.0, 0.0, 0.1137], ["Ga", 0.1667, 0.3333, 0.1137], ["Ga", 0.3333, 0.6667, 0.1137], ["Ga", 0.3333, 0.1667, 0.1137], ["Ga", 0.5, 0.5, 0.1137], ["Ga", 0.6667, 0.8333, 0.1137], ["Ga", 0.5, 0.0, 0.1137], ["Ga", 0.6667, 0.3333, 0.1137], ["Ga", 0.8333, 0.6667, 0.1137], ["Ga", 0.8333, 0.1667, 0.1137], ["N", 0.1667, 0.6667, 0.1278], ["N", 0.3333, 1.0, 0.1278], ["N", 0.1667, 0.1667, 0.1278], ["N", 0.3333, 0.5, 0.1278], ["N", 0.5, 0.8333, 0.1278], ["N", 0.5, 0.3333, 0.1278], ["N", 0.6667, 0.6667, 0.1278], ["N", 0.8333, 1.0, 0.1278], ["N", 0.6667, 0.1667, 0.1278], ["N", 0.8333, 0.5, 0.1278], ["N", 0.0, 0.8333, 0.1278], ["N", 1.0, 0.3333, 0.1278], ["Ga", 0.1667, 0.6667, 0.1706], ["Ga", 0.3333, 1.0, 0.1706], ["Ga", 0.1667, 0.1667, 0.1706], ["Ga", 0.3333, 0.5, 0.1706], ["Ga", 0.5, 0.8333, 0.1706], ["Ga", 0.5, 0.3333, 0.1706], ["Ga", 0.6667, 0.6667, 0.1706], ["Ga", 0.8333, 1.0, 0.1706], ["Ga", 0.6667, 0.1667, 0.1706], ["Ga", 0.8333, 0.5, 0.1706], ["Ga", 0.0, 0.8333, 0.1706], ["Ga", 1.0, 0.3333, 0.1706], ["N", 0.0, 0.5, 0.1846], ["N", 0.1667, 0.8333, 0.1846], ["N", 0.0, 0.0, 0.1846], ["N", 0.1667, 0.3333, 0.1846], ["N", 0.3333, 0.6667, 0.1846], ["N", 0.3333, 0.1667, 0.1846], ["N", 0.5, 0.5, 0.1846], ["N", 0.6667, 0.8333, 0.1846], ["N", 0.5, 0.0, 0.1846], ["N", 0.6667, 0.3333, 0.1846], ["N", 0.8333, 0.6667, 0.1846], ["N", 0.8333, 0.1667, 0.1846], ["Ga", 0.0, 0.5, 0.2275], ["Ga", 0.1667, 0.8333, 0.2275], ["Ga", 0.0, 0.0, 0.2275], ["Ga", 0.1667, 0.3333, 0.2275], ["Ga", 0.3333, 0.6667, 0.2275], ["Ga", 0.3333, 0.1667, 0.2275], ["Ga", 0.5, 0.5, 0.2275], ["Ga", 0.6667, 0.8333, 0.2275], ["Ga", 0.5, 0.0, 0.2275], ["Ga", 0.6667, 0.3333, 0.2275], ["Ga", 0.8333, 0.6667, 0.2275], ["Ga", 0.8333, 0.1667, 0.2275], ["N", 0.1667, 0.6667, 0.2415], ["N", 0.3333, 1.0, 0.2415], ["N", 0.1667, 0.1667, 0.2415], ["N", 0.3333, 0.5, 0.2415], ["N", 0.5, 0.8333, 0.2415], ["N", 0.5, 0.3333, 0.2415], ["N", 0.6667, 0.6667, 0.2415], ["N", 0.8333, 1.0, 0.2415], ["N", 0.6667, 0.1667, 0.2415], ["N", 0.8333, 0.5, 0.2415], ["N", 0.0, 0.8333, 0.2415], ["N", 1.0, 0.3333, 0.2415], ["H", 0.3333, 1.0, 0.2639], ["H", 0.1667, 0.1667, 0.2639], ["H", 0.3333, 0.5, 0.2639], ["H", 0.5, 0.8333, 0.2639], ["H", 0.6667, 0.6667, 0.2639], ["H", 0.6667, 0.1667, 0.2639], ["H", 0.8333, 0.5, 0.2639], ["H", 0.0, 0.8333, 0.2639], ["H", 1.0, 0.3333, 0.2639], ["O", 0.4178, 0.0445, 0.9092], ["Ti", 0.3289, 0.0055, 0.7797], ["Ti", 0.6521, 0.2028, 0.8342], ["O", 0.5624, 0.0721, 0.8645], ["Ga", 0.0902, 0.4858, 0.7139], ["O", 0.7879, 0.2082, 0.8067], ["O", 0.0344, 0.7412, 0.8143], ["O", 0.6356, 0.4773, 0.7585], ["O", 0.6796, 0.844, 0.6536], ["O", 0.9795, 0.5339, 0.653], ["O", 0.4207, 0.37, 0.805], ["O", 0.1423, 0.1786, 0.8762], ["O", 0.367, 0.671, 0.961], ["Ga", 0.8869, 0.2714, 0.8916], ["Ga", 0.6095, 0.6171, 0.74], ["Ti", 0.2186, 0.3605, 0.8705], ["Ga", 0.3128, 0.8003, 0.6763], ["O", 0.615, 0.3282, 0.8572], ["Ti", 0.4421, 0.7839, 0.814], ["Ti", 0.9947, 0.8173, 0.7439], ["O", 0.7839, 0.9391, 0.7014], ["Ti", 0.3463, 0.0066, 0.9453], ["O", 0.0597, 0.3774, 0.8728], ["O", 0.2475, 0.8785, 0.8662], ["O", 0.9962, 0.1661, 0.8094], ["O", 0.4577, 0.7983, 0.7011], ["O", 0.2767, 0.6593, 0.7917], ["Ga", 0.4921, 0.3437, 0.9448], ["O", 0.2255, 0.0732, 0.8085], ["O", 0.3295, 0.0002, 0.7014], ["Ga", 0.6691, 0.1242, 0.7731], ["Ga", 0.4673, 0.6548, 0.8846], ["Ga", 0.1317, 0.283, 0.6861], ["O", 0.4818, 0.95, 0.6553], ["O", 0.3303, 0.6506, 0.6559], ["O", 0.8174, 0.1412, 0.9608], ["O", 0.1569, 0.3589, 0.9606], ["O", 0.4453, 0.6038, 0.7495], ["O", 0.7919, 0.7676, 0.7456], ["Ga", 0.6301, 0.4957, 0.8771], ["Ga", 0.9568, 0.0138, 0.8764], ["Ga", 0.6174, 0.9373, 0.681], ["O", 0.9457, 0.6232, 0.759], ["O", 0.1899, 0.8605, 0.958], ["O", 0.4847, 0.0282, 0.755], ["Ga", 0.1951, 0.1711, 0.7429], ["Ti", 0.1682, 0.9036, 0.8348], ["Ga", 0.8327, 0.846, 0.6728], ["O", 0.6446, 0.1141, 0.7004], ["O", 0.9038, 0.1286, 0.9058], ["O", 0.6543, 0.3582, 0.9613], ["O", 0.7184, 0.2879, 0.7495], ["O", 0.1138, 0.2693, 0.6484], ["O", 0.7072, 0.6012, 0.8399], ["O", 0.9751, 0.287, 0.7007], ["O", 0.7562, 0.3, 0.912], ["Ti", 0.9665, 0.6309, 0.6825], ["Ti", 0.8631, 0.0287, 0.9408], ["O", 0.9965, 0.0247, 0.9616], ["O", 0.444, 0.4901, 0.8614], ["Ga", 0.832, 0.9542, 0.7405], ["O", 0.8092, 0.172, 0.6536], ["O", 0.9047, 0.4568, 0.7072], ["O", 0.598, 0.9585, 0.8087], ["O", 0.5253, 0.2964, 0.7052], ["Ti", 0.8113, 0.4659, 0.9363], ["O", 0.5495, 0.1992, 0.7994], ["Ga", 0.2772, 0.5158, 0.766], ["Ti", 0.9805, 0.3191, 0.8284], ["Ti", 0.8063, 0.0051, 0.8116], ["Ga", 0.5116, 0.8345, 0.9449], ["O", 0.836, 0.685, 0.6575], ["O", 0.5042, 0.4568, 0.6524], ["O", 0.0086, 0.9742, 0.6566], ["O", 0.771, 0.5592, 0.7065], ["O", 0.0041, 0.8939, 0.8535], ["O", 0.0226, 0.0044, 0.7492], ["Ti", 0.4874, 0.1235, 0.7187], ["Ti", 0.6103, 0.4492, 0.681], ["O", 0.1453, 0.6681, 0.6987], ["Ti", 0.7941, 0.4697, 0.7401], ["O", 0.5213, 0.6816, 0.8081], ["O", 0.4838, 0.9749, 0.962], ["O", 0.1985, 0.3715, 0.8305], ["O", 0.297, 0.1273, 0.6519], ["Ga", 0.4124, 0.6148, 0.6912], ["O", 0.8215, 0.0058, 0.851], ["O", 0.1748, 0.8823, 0.7596], ["O", 0.0131, 0.8227, 0.7048], ["O", 0.4794, 0.8173, 0.9063], ["O", 0.4588, 0.475, 0.9602], ["O", 0.421, 0.7523, 0.855], ["O", 0.8819, 0.8979, 0.9104], ["O", 0.31, 0.5046, 0.9041], ["Ga", 0.8742, 0.756, 0.8274], ["O", 0.9569, 0.4943, 0.9575], ["O", 0.21, 0.3103, 0.7677], ["O", 0.6192, 0.6435, 0.9002], ["O", 0.1733, 0.8374, 0.6566], ["O", 0.2446, 0.4608, 0.7033], ["O", 0.0112, 0.4704, 0.8113], ["Ga", 0.3074, 0.4953, 0.9435], ["O", 0.8041, 0.5656, 0.9026], ["Ti", 0.1835, 0.0088, 0.6767], ["Ga", 0.5065, 0.318, 0.7781], ["Ga", 0.5233, 0.5349, 0.8242], ["O", 0.8099, 0.6428, 0.9558], ["O", 0.1124, 0.5054, 0.7536], ["Ga", 0.5737, 0.2141, 0.8918], ["Ti", 0.8041, 0.268, 0.6832], ["O", 0.6972, 0.3525, 0.6591], ["O", 0.3653, 0.1767, 0.7537], ["O", 0.5191, 0.3407, 0.9064], ["O", 0.18, 0.1595, 0.7029], ["O", 0.7729, 0.0366, 0.7653], ["O", 0.8248, 0.2795, 0.8549], ["Ga", 0.086, 0.6176, 0.7852], ["Ga", 0.4163, 0.8991, 0.8773], ["O", 0.5634, 0.5903, 0.6998], ["Ga", 0.7899, 0.7154, 0.9196], ["Ga", 0.1979, 0.2331, 0.806], ["O", 0.6799, 0.8571, 0.9581], ["O", 0.8322, 0.8616, 0.8032], ["O", 0.3625, 0.1699, 0.9613], ["O", 0.3239, 0.903, 0.8108]]}, "definitions": "The barrier for holes is the channel's valence edge less the insulator's, and that for electrons is the insulator's conduction edge less the channel's. By our own rule, the glass's valence edge passes over one filled level for every 20 anions, which in oxides usually puts it 0.2 to 0.7 eV under the highest, and with nitrogen can put it further. Its conduction edge passes over up to as many empty levels that are spread over fewer than ten atoms.", "run_times": ["r²SCAN and HSE06 on the channel's crystal (4 atoms): 11 s on 16 vCPUs (Intel Xeon).", "melt, quench and vibrations of the glass with PET-MAD, 6 runs (116 atoms): 2,229 to 3,043 s each on 4 vCPUs (AMD EPYC).", "r²SCAN relaxation of the glass in the DFT code, 6 runs (116 atoms): 221 to 448 s each on 16 vCPUs (AMD EPYC).", "levels of the glass in the DFT code, once with HSE06 and twice with dielectric-dependent PBE0, 6 runs (116 atoms): 527 to 951 s each on 16 vCPUs (AMD EPYC, Intel Xeon).", "melt and quench of the insulator on the channel with PET-MAD, 10 runs (293 atoms): 1,078 to 2,551 s each on 16 vCPUs (AMD EPYC, Intel Xeon).", "r²SCAN relaxation of the stack in the DFT code, 10 runs (383 atoms): 368 to 882 s each on 16 vCPUs (AMD EPYC, Intel Xeon)."]}